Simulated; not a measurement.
{"formula": "YVCo2Sb2", "space_group": "Pmn2_1", "property": "Mössbauer parameters", "of": {"nucleus": "121Sb"}, "method": {"name": "r²SCAN", "program": "dft", "known_error": "In our tests its isomer shifts missed 16 measured ones by 0.5 mm/s on average, and its quadrupole couplings missed 83 measured ones of various elements, three of them Sb's, by 10% in the median."}, "notes": ["The parameters are for atoms at rest. Velocities are for the γ ray of 37.13 keV. The coupling is eQVzz, for the ground level's tabulated quadrupole moment Q of −543 mb (Stone, IAEA, INDC(NDS)-0833, 2021). A site's number counts its element's sites in the structure's order.", "The isomer shift is against InSb, from the density at the nucleus by a straight line that is fitted to the measured shifts of 16 sites. In our tests that line put InSb itself at +0.47 mm/s, and not at zero. How well it ranks similar crystals hasn't been tested.", "Spin–orbit coupling is left out, which can move the gradients at and beside Sb. In our tests it moved some heavy elements' by next to nothing, and Bi's in Bi₂Se₃ by over half.", "Where the asymmetry is near 1, the signs and Vzz's axis say little.", "The remaining notes are on the crystal's structure and ground state.", "r²SCAN puts the magnetic metals Cr, Fe and Co too low in energy beside many of their compounds, so one that has been made can seem unstable, most of all where that element is among its competing phases."], "caution": "The crystal's structure or ground state is in some doubt; see the notes after the results.", "values": {"sites": {"Sb1": {"isomer_shift_mm_per_s": 2.37, "quadrupole_coupling_mm_per_s": -3.77, "Vzz_1e21_V_per_m2": 8.6, "asymmetry": 0.89, "Vzz_axis": "at 53° to its shortest bond (to Co)"}, "Sb2": {"isomer_shift_mm_per_s": 2.69, "quadrupole_coupling_mm_per_s": -2.5, "Vzz_1e21_V_per_m2": 5.71, "asymmetry": 0.85, "Vzz_axis": "at 65° to its shortest bond (to Co)"}}, "mean_isomer_shift_mm_per_s": 2.53}, "structure": {"cell": {"a": 4.255, "b": 8.574, "c": 6.067}, "sites": [["Y", "2a", 0, 0.1205, 0], ["V", "2a", 0, 0.6178, 0.0255], ["Co", "2a", 0, 0.3943, 0.275], ["Co", "2a", 0, 0.8294, 0.2239], ["Sb", "2a", 0, 0.1454, 0.4991], ["Sb", "2a", 0, 0.6165, 0.5311]], "relaxed_in": "r²SCAN", "starting_structure": "a calculated one from the Open Quantum Materials Database"}, "ground_state": {"method": "r²SCAN", "program": "dft", "energy_above_hull_meV_per_atom": 118, "magnetic_order": "none"}, "notes_on_the_results": {"notes": ["By Löwdin's projections, Sb1's valence shell holds 1.49 s and 3.81 p electrons, of which the p orbital along the axis of Vzz holds 1.26 electrons, and the two across it 1.27 each on average; Sb2's valence shell holds 1.53 s and 3.77 p electrons, of which the p orbital along the axis of Vzz holds 1.25 electrons, and the two across it 1.26 each on average. These counts move charge from anions to cations, so they compare only between sites with like neighbours, and to about 0.03 electron. In our tests an imbalance of under 0.2 electron followed the gradient poorly. In a few test crystals an s electron was worth about −19 mm/s of shift, and a p electron +1.", "The remaining notes are on the crystal's structure and ground state.", "Without spin–orbit coupling, a narrow gap in r²SCAN of a compound of Sb, Te, Hg or Tl can be too wide as well as too narrow."]}, "run_times": {"this_property": ["r²SCAN single point with electric field gradients (12 atoms, 180 k-points): 57 s on 4 vCPUs (Intel Xeon).", "r²SCAN single point (12 atoms, 180 k-points): 92 s on 4 vCPUs (Intel Xeon).", "Together these used 9.9 vCPU-minutes."]}}